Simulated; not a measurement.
{"property": "binding energies and charge levels of a defect pair", "host": "monoclinic ZrO₂", "formula": "ZrO2", "space_group": "P2_1/c", "defect": "La on a site of Zr next to Ti on a site of Zr", "symbol": "La_Zr–Ti_Zr", "method": "The defects' values and the gaps are calculated by DFT, and not measured. The main ones are the hybrid HSE06's, with PBE0's and r²SCAN's beside them where those were obtained. The program is the DFT code, a plane-wave PAW code, at 420 eV, with one mean-value k-point in each supercell. In every functional the cell is held at r²SCAN's lattice, and the host's sites and the distances between them are r²SCAN's. At each charge r²SCAN relaxed many starts in the small cell (sites, bonds made or broken, spins and random moves), and the best of those in the main cell. HSE06 then relaxed the best few at the charges that might be stable, with further starts where a carrier might settle on one atom. PBE0, whose gap is wider, relaxed HSE06's lowest states again. Charged cells have Kumagai and Oba's correction (Phys. Rev. B 89, 195205), by our own code, with the static permittivity. Band edges are the perfect crystal's in the same functional, a hybrid's from a coarse mesh plus r²SCAN's change to a fine one, and they aren't shifted to the measured gap. As a check of the size, r²SCAN's lowest structures were relaxed again in the large cell. There is no spin–orbit coupling, dispersion term or vibrational energy. Each run's spin is collinear and fixed. Open shells with no net spin were tried only on dangling bonds in a covalent crystal, or where some moments had turned over by themselves. Holes on separate anions were mostly tried only with parallel spins, so their net spin is undecided.", "known_error": "Against 60 measured levels of pairs, most of them in Si and none a deep one in an oxide, this method's HSE06 missed by 0.09 eV on average and by at most 0.42, so close levels or spins may be in the wrong order, and 14 of the 60 came out metastable or at or beyond a band's edge. Against 18 measured binding energies HSE06 missed by 0.21 eV on average and by at most 0.74, nearly always binding too strongly. Other functionals' values weren't checked against measurements. Levels in wide-gap oxides and nitrides are probably less sure, since they move with the share of exact exchange. The large cell moved about 95% of r²SCAN's levels and bindings by 0.09 eV or less, though it tends to move a layered host's further. Searching 61 defects again, with three times the random moves, found a lower state in HSE06 for 5 of them, by 0.2 to 0.5 eV, and at 7 of 183 stable charges.", "definitions": "The two parts are nearest neighbours of their kinds of site, and an interstitial lies beside its partner or on an atom beside it. A binding energy is the separate parts' energy less the pair's, so it's positive where they attract. At a fixed charge the parts share it in the cheapest way that their counted states allow, which may leave a hole (h⁺) or an electron (e⁻) to the crystal. At a given Fermi level each has its own stable charge, and electrons come and go at that level. A neutral defect is the lowest of its neutral state and its charged ones with their carriers given to the crystal, at the band's edge or self-trapped. Each charge has the lowest sites, shape and spin that were found for it, so a level may join states on unlike sites. Levels are thermodynamic. Stable charges, structures and unlabelled values are HSE06's. A level at or just beyond an edge is of a localised state, and may lie inside the real gap, above all where HSE06's is too narrow. Another functional's values are for the same charges, from its own valence band, and may lie outside its own gap. They're left out where no such state was obtained in it, or its lowest isn't counted. A state isn't counted if a carrier has over 30% of its weight spread on the far half of the atoms, so shallow, hydrogen-like levels are missing, and such a donor or acceptor shows as charged across the gap. Nor is one in which the host breaks down at an extreme charge, by joining its anions with more holes than the parts bring or by further atoms leaving their sites, though most that have a milder charge's shape do count, as do most pairs with v_O at +2. Such states weren't searched in full. A state's energy is its cell's less the perfect cell's, with its electrons exchanged at the valence band's top and no reservoir for its atoms. Its nearest atoms are in Å from its middle. An atom's moment is the spin in its share of the cell, which can be a neighbour's dangling bond's. A small v is a vacancy.", "notes_with_values_in_HSE06_unless_they_name_another_method": ["Some of these results are doubtful; see the notes after them."], "band_gap_eV": {"HSE06": 5.21, "PBE0": 5.97, "r2SCAN": 4.16}, "binding_energies": {"at_fixed_charge": [{"reaction": "La_Zr(+1) + Ti_Zr(+1) → La_Zr–Ti_Zr(+2)", "doubt": "Undecided, since in HSE06 it would move by +0.4 eV with the rearranged states that aren't counted.", "binding_eV": {"HSE06": 0.47, "PBE0": 0.48, "r2SCAN": 0.25}}, {"reaction": "La_Zr(0) + Ti_Zr(+1) → La_Zr–Ti_Zr(+1)", "binding_eV": {"HSE06": 0.57, "PBE0": 0.57, "r2SCAN": 0.55}}, {"reaction": "La_Zr(0) + Ti_Zr(0) → La_Zr–Ti_Zr(0)", "binding_eV": {"HSE06": 0.64, "PBE0": 0.65, "r2SCAN": 0.59, "r2SCAN_in_the_large_cell": 0.58}}, {"reaction": "La_Zr(-1) + Ti_Zr(0) → La_Zr–Ti_Zr(-1)", "binding_eV": {"HSE06": 0.39, "PBE0": 0.39, "r2SCAN": 0.34, "r2SCAN_in_the_large_cell": 0.33}}, {"reaction": "La_Zr(-1) + Ti_Zr(-1) → La_Zr–Ti_Zr(-2)", "binding_eV": {"HSE06": 0.01, "PBE0": 0.01, "r2SCAN": 0.01, "r2SCAN_in_the_large_cell": -0.01}}], "by_fermi_level_in_HSE06": [{"fermi_level": "the host's own trapped hole's", "reaction": "La_Zr(+2) + Ti_Zr(+2) + 2 e⁻ → La_Zr–Ti_Zr(+2)", "doubt": "Undecided, since in HSE06 it would move by -0.5 eV with the rearranged states that aren't counted.", "binding_eV": {"HSE06": 0.32}}, {"fermi_level": "mid-gap", "reaction": "La_Zr(-1) + Ti_Zr(0) → La_Zr–Ti_Zr(-1)", "binding_eV": {"HSE06": 0.39}}, {"fermi_level": "the conduction band's bottom", "reaction": "La_Zr(-1) + Ti_Zr(-2) → La_Zr–Ti_Zr(-2) + e⁻", "binding_eV": {"HSE06": -0.09}}], "between_neutral_defects_in_HSE06": {"binding_eV": {"HSE06": 0.64}, "with_their_carriers_in_the_crystal": []}, "further_apart_in_r2SCAN": {"charge": -1, "about": "Some pairings beyond nearest neighbours, on the nearest pair's kinds of site, each relaxed once at its spin, with no search. A negative energy means that it's bound more strongly.", "pairings": [{"sites_apart_Å": 4.56, "energy_above_the_nearest_pair_eV": {"r2SCAN": 0.34}}]}}, "stable_charges_in_HSE06": [2, 1, 0, -1, -2], "charge_transition_levels": [{"transition": "(+2/+1)", "above_valence_band_eV": {"HSE06": 0.26, "PBE0": 0.65, "r2SCAN": -0.43, "r2SCAN_in_the_large_cell": -0.42}, "below_conduction_band_in_HSE06_eV": 4.94}, {"transition": "(+1/0)", "above_valence_band_eV": {"HSE06": 0.31, "PBE0": 0.69, "r2SCAN": -0.28, "r2SCAN_in_the_large_cell": -0.29}, "below_conduction_band_in_HSE06_eV": 4.89}, {"transition": "(0/-1)", "above_valence_band_eV": {"HSE06": 0.99, "PBE0": 1.37, "r2SCAN": 0.41, "r2SCAN_in_the_large_cell": 0.43}, "below_conduction_band_in_HSE06_eV": 4.22}, {"transition": "(-1/-2)", "above_valence_band_eV": {"HSE06": 4.09, "PBE0": 4.47, "r2SCAN": 3.68, "r2SCAN_in_the_large_cell": 3.69}, "below_conduction_band_in_HSE06_eV": 1.12}], "parts_alone": {"La_Zr": {"stable_charges_in_HSE06": [2, 1, 0, -1], "charge_transition_levels": [{"transition": "(+2/+1)", "above_valence_band_eV": {"HSE06": 0.28, "PBE0": 0.66}, "below_conduction_band_in_HSE06_eV": 4.93}, {"transition": "(+1/0)", "above_valence_band_eV": {"HSE06": 0.36, "PBE0": 0.74, "r2SCAN": -0.12, "r2SCAN_in_the_large_cell": -0.11}, "below_conduction_band_in_HSE06_eV": 4.85}, {"transition": "(0/-1)", "above_valence_band_eV": {"HSE06": 0.73, "PBE0": 1.11, "r2SCAN": 0.16, "r2SCAN_in_the_large_cell": 0.18}, "below_conduction_band_in_HSE06_eV": 4.47}]}, "Ti_Zr": {"stable_charges_in_HSE06": [2, 1, 0, -1, -2], "charge_transition_levels": [{"transition": "(+2/+1)", "above_valence_band_eV": {"HSE06": 0.23, "PBE0": 0.61}, "below_conduction_band_in_HSE06_eV": 4.98}, {"transition": "(+1/0)", "above_valence_band_eV": {"HSE06": 0.39, "PBE0": 0.78, "r2SCAN": -0.24}, "below_conduction_band_in_HSE06_eV": 4.82}, {"transition": "(0/-1)", "above_valence_band_eV": {"HSE06": 3.71, "PBE0": 4.09, "r2SCAN": 3.35, "r2SCAN_in_the_large_cell": 3.35}, "below_conduction_band_in_HSE06_eV": 1.5}, {"transition": "(-1/-2)", "above_valence_band_eV": {"HSE06": 5.11, "PBE0": 5.51, "r2SCAN": 4.25, "r2SCAN_in_the_large_cell": 4.25}, "below_conduction_band_in_HSE06_eV": 0.1}]}}, "states": [{"method": "HSE06", "charge": 2, "stable_for_fermi_levels_eV": [0.0, 0.26], "net_spin_μB": 3, "structure": "One La lies 0.33 Å from a 7-fold site of Zr, with 8 O at 2.23 to 3.13 Å. One Ti lies 0.30 Å from a 7-fold site of Zr, with 7 O at 1.86 to 2.49 Å. Those two atoms are 3.51 Å apart. Its largest moments, in μB, are 0.84 on O, 0.82 on O, 0.55 on O, 0.42 on O and 0.10 on O.", "energy_eV": {"HSE06": -376.859}, "of_which_Kumagai_Oba_correction_eV": 0.26, "nearest_atoms": ["La 1.20 -0.17 1.27", "Ti -1.20 0.17 -1.27", "O 0.13 1.37 -1.77", "O -1.76 -1.33 -2.43", "O -0.87 0.82 0.56", "O -2.17 1.13 -2.72", "O 0.41 -1.00 -0.95", "O -2.74 1.01 -0.27", "O 0.18 -2.06 1.90", "O 2.35 1.27 2.76", "O 2.60 1.30 -0.09", "O 2.55 -1.48 2.89", "O 2.91 -1.52 0.08", "O -2.20 -1.58 0.18", "O 4.61 1.44 3.46"], "next_state_found": {"method": "HSE06", "higher_by_eV": {"HSE06": 0.11}, "net_spin_μB": 3, "structure": "One La lies 0.32 Å from a 7-fold site of Zr, with 8 O at 2.23 to 3.11 Å. One Ti lies 0.36 Å from a 7-fold site of Zr, with 7 O at 1.90 to 2.11 Å. Those two atoms are 3.53 Å apart. Its largest moments, in μB, are 0.88 on O, 0.83 on O, 0.57 on O and 0.55 on O."}}, {"method": "HSE06", "charge": 1, "stable_for_fermi_levels_eV": [0.26, 0.31], "net_spin_μB": 2, "structure": "One La lies on a 7-fold site of Zr, with 7 O at 2.31 to 2.48 Å. One Ti lies 0.30 Å from a 7-fold site of Zr, with 6 O at 1.84 to 2.17 Å. Those two atoms are 3.79 Å apart. Its largest moments, in μB, are 0.63 on O, 0.53 on O, 0.42 on O and 0.32 on O.", "energy_eV": {"HSE06": -376.594}, "of_which_Kumagai_Oba_correction_eV": 0.082, "nearest_atoms": ["La 1.32 -1.33 -0.29", "Ti -1.32 1.33 0.29", "O 0.29 2.21 0.37", "O -0.80 -0.14 -0.79", "O -0.56 0.45 1.88", "O -2.44 2.67 1.31", "O -2.08 2.46 -1.26", "O -2.91 0.06 1.04", "O 2.32 0.16 1.17", "O 0.66 -2.14 -2.39", "O 0.39 -3.43 0.21", "O 2.70 0.17 -1.60", "O 2.65 -2.58 1.38", "O 3.11 -2.63 -1.40", "O -2.73 -0.11 -1.79", "O -0.15 -5.52 -0.59"], "next_state_found": {"method": "HSE06", "higher_by_eV": {"HSE06": 0.06}, "net_spin_μB": 2, "structure": "One La lies 0.30 Å from a 7-fold site of Zr, with 8 O at 2.24 to 3.15 Å. One Ti lies 0.30 Å from a 7-fold site of Zr, with 7 O at 1.76 to 2.56 Å. Those two atoms are 3.32 Å apart. Its largest moments, in μB, are 0.84 on O, 0.59 on O and 0.45 on O."}}, {"method": "HSE06", "charge": 0, "stable_for_fermi_levels_eV": [0.31, 0.99], "net_spin_μB": 1, "structure": "One La lies on a 7-fold site of Zr, with 7 O at 2.24 to 2.50 Å. One Ti lies 0.30 Å from a 7-fold site of Zr, with 6 O at 1.84 to 2.14 Å. Those two atoms are 3.79 Å apart. Its largest moments, in μB, are 0.63 on O and 0.32 on O.", "energy_eV": {"HSE06": -376.28}, "of_which_Kumagai_Oba_correction_eV": 0, "nearest_atoms": ["La 1.33 -1.32 -0.29", "Ti -1.33 1.32 0.29", "O 0.28 2.21 0.38", "O -0.80 -0.12 -0.81", "O -0.54 0.42 1.87", "O -2.43 2.67 1.31", "O -2.08 2.45 -1.25", "O -2.90 0.06 1.03", "O 0.29 -3.17 0.43", "O 2.33 0.16 1.18", "O 0.66 -2.17 -2.39", "O 2.73 0.19 -1.62", "O 3.12 -2.63 -1.40", "O 2.69 -2.57 1.38", "O -2.73 -0.12 -1.79"], "next_state_found": {"method": "HSE06", "higher_by_eV": {"HSE06": 0.16}, "net_spin_μB": 1, "structure": "One La lies on a 7-fold site of Zr, with 8 O at 2.24 to 3.27 Å. One Ti lies on a 7-fold site of Zr, with 7 O at 1.84 to 2.63 Å. Those two atoms are 3.33 Å apart. Its largest moments, in μB, are 0.59 on O and 0.37 on O."}}, {"method": "HSE06", "charge": -1, "stable_for_fermi_levels_eV": [0.99, 4.09], "net_spin_μB": 0, "structure": "One La lies on a 7-fold site of Zr, with 7 O at 2.26 to 2.47 Å. One Ti lies on a 7-fold site of Zr, with 6 O at 1.79 to 2.19 Å. Those two atoms are 3.76 Å apart.", "energy_eV": {"HSE06": -375.293}, "of_which_Kumagai_Oba_correction_eV": 0.066, "nearest_atoms": ["La 1.34 -1.30 -0.25", "Ti -1.34 1.30 0.25", "O -0.61 -0.03 -0.71", "O 0.23 2.32 0.46", "O -0.62 0.51 1.95", "O -2.11 2.52 -1.20", "O -2.92 0.14 1.03", "O -2.53 2.75 1.37", "O 0.23 -3.12 0.48", "O 2.28 0.23 1.23", "O 0.59 -2.12 -2.33", "O 3.09 -2.59 -1.37", "O 2.69 0.25 -1.59", "O 2.65 -2.53 1.44", "O -2.84 -0.06 -1.78"], "next_state_found": {"method": "HSE06", "higher_by_eV": {"HSE06": 0.18}, "net_spin_μB": 0, "structure": "One La lies on a 7-fold site of Zr, with 7 O at 2.25 to 2.48 Å. One Ti lies on a 7-fold site of Zr, with 7 O at 1.81 to 2.59 Å. Those two atoms are 3.27 Å apart."}}, {"method": "HSE06", "charge": -2, "stable_for_fermi_levels_eV": [4.09, 5.21], "net_spin_μB": 1, "structure": "One La lies on a 7-fold site of Zr, with 7 O at 2.27 to 2.48 Å. One Ti lies on a 7-fold site of Zr, with 7 O at 1.92 to 2.66 Å. Those two atoms are 3.80 Å apart. Its largest moments, in μB, are 0.89 on Ti.", "energy_eV": {"HSE06": -371.205}, "of_which_Kumagai_Oba_correction_eV": 0.294, "nearest_atoms": ["La 1.39 -1.28 -0.23", "Ti -1.39 1.28 0.23", "O -0.55 -0.19 -0.68", "O 0.29 2.37 0.48", "O -0.57 0.49 2.00", "O -2.96 0.11 1.12", "O -2.08 2.68 -1.28", "O -2.52 2.80 1.39", "O 0.27 -3.11 0.49", "O 2.32 0.25 1.26", "O 0.64 -2.10 -2.34", "O 2.74 0.28 -1.56", "O 3.15 -2.58 -1.36", "O 2.69 -2.52 1.47", "O -2.79 0.06 -1.67"], "next_state_found": {"method": "HSE06", "higher_by_eV": {"HSE06": 0.08}, "net_spin_μB": 1, "structure": "One La lies on a 7-fold site of Zr, with 7 O at 2.25 to 2.48 Å. One Ti lies on a 7-fold site of Zr, with 7 O at 1.96 to 2.35 Å. Those two atoms are 3.32 Å apart. Its largest moments, in μB, are 0.89 on Ti."}}, {"method": "HSE06", "charge": -3, "stable_for_fermi_levels_eV": null, "net_spin_μB": 2, "structure": "One Ti lies on a 7-fold site of Zr, with 7 O at 2.07 to 2.35 Å. One La lies on a 7-fold site of Zr, with 7 O at 2.23 to 2.50 Å. Those two atoms are 3.35 Å apart. Its largest moments, in μB, are 1.54 on Ti.", "energy_eV": {"HSE06": -365.84}, "of_which_Kumagai_Oba_correction_eV": 0.699}], "search": {"charges_tried": [-5, -4, -3, -2, -1, 0, 1, 2], "r2SCAN_relaxations_in_the_small_cell": 539, "r2SCAN_relaxations_in_the_main_cell": 57, "HSE06_relaxations": 33}, "host_crystal": {"lattice": "relaxed in r²SCAN", "primitive_cell_Å": ["5.1540 0.0000 -0.0098", "0.0000 5.2256 0.0000", "-0.8618 0.0000 5.2606"], "atoms_Å": ["Zr 0.9036 0.2201 1.5249", "Zr 3.3885 5.0055 3.7259", "Zr 3.8195 2.8328 1.0956", "Zr 0.4727 2.3927 4.1552", "O -0.1904 3.8812 2.7459", "O 4.4826 1.3444 2.5049", "O 4.0516 1.2684 5.1352", "O 0.2405 3.9572 0.1156", "O 1.6574 0.8734 3.4432", "O 2.6348 4.3522 1.8076", "O 2.2039 3.4861 4.4379", "O 2.0883 1.7394 0.8129"], "static_permittivity_in_r2SCAN_xx_yy_zz": [22.5, 21.0, 16.8], "supercells": {"small": {"atoms": 72, "nearest_image_Å": 9.6}, "main": {"atoms": 144, "nearest_image_Å": 12.5, "matrix": [[-1, -2, -1], [1, -2, 1], [-2, 1, 1]], "k_point": [0.23, -0.23, 0.208]}, "large": {"atoms": 288, "nearest_image_Å": 16}}}, "notes_on_the_results": {"notes_with_values_in_HSE06_unless_they_name_another_method": ["La_Zr–Ti_Zr(+1) has a state in which atoms of the host have joined or left their sites to take the further holes, which isn't counted. It would lie under the less positive charges for a Fermi level below 1.20 eV. The state that is given lies 1.09 eV above it.", "La_Zr–Ti_Zr(+2) has a state in which atoms of the host have joined or left their sites to take the further holes, which isn't counted. It would lie under the less positive charges for a Fermi level below 0.98 eV. The state that is given lies 1.39 eV above it.", "La_Zr(+1) has a state in which atoms of the host have joined or left their sites to take the further holes, which isn't counted. It would lie under the less positive charges for a Fermi level below 1.02 eV. The state that is given lies 0.96 eV above it.", "La_Zr(+2) has a state in which atoms of the host have joined or left their sites to take the further holes, which isn't counted. It would lie under the less positive charges for a Fermi level below 0.73 eV. The state that is given lies 0.82 eV above it.", "Ti_Zr(+2) has a state in which atoms of the host have joined or left their sites to take the further holes, which isn't counted. It would lie under the less positive charges for a Fermi level below 0.83 eV. The state that is given lies 1.04 eV above it.", "Ti_Zr(+3) has a state in which atoms of the host have joined or left their sites to take the further holes, which isn't counted. It would lie under the less positive charges for a Fermi level below 0.62 eV.", "In HSE06 the host traps a hole by itself, 0.17 eV from the band's edge, so a further one that a defect holds no more than 0.05 eV deeper isn't counted."]}, "run_times": ["search of many r²SCAN relaxations, four at a time, in the small cell, 10 runs (72 atoms): 749 to 2,566 s each on 16 vCPUs (AMD EPYC).", "r²SCAN relaxation, in the main cell, 59 runs: 39 to 355 s each on 8 vCPUs (AMD EPYC, Intel Xeon).", "HSE06 band edges, in the primitive cell (12 atoms): 15 s on 32 vCPUs (AMD EPYC).", "r²SCAN band edges, in the primitive cell, 2 runs (12 atoms): 4 to 33 s each on 32 vCPUs (AMD EPYC).", "HSE06 relaxation, in the main cell, 34 runs: 7 to 29 s each on one H100.", "r²SCAN relaxation, in the large cell, 7 runs: 4 to 14 s each on one H100.", "PBE0 relaxation, in the main cell, 7 runs: 6 to 14 s each on one H100.", "PBE0 band edges, in the primitive cell (12 atoms): 13 s on 32 vCPUs (AMD EPYC)."]}